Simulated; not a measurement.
{"formula": "Pr3Sb5O12", "space_group": "I-43m", "property": "infrared spectrum", "method": {"name": "r²SCAN, from the harmonic vibrations at Γ and the Born charges", "program": "our DFT code", "known_error": "In our tests of r²SCAN on 200 measured infrared and Raman lines of 41 crystals, half of the frequencies were within 1.6% and nine in ten within 7%, soft ones worst, but no intensity was compared with a measurement; none of those tests used our PAW files with 4f in the core."}, "notes": ["By symmetry, the optical modes are 6A1 + 9E, seen in Raman spectra alone; 17T2, seen in both Raman and infrared spectra; and 3A2 + 13T1, seen in neither.", "Only a few kinds of bond are examined in naming a mode's motion, so it may also stretch others.", "The lines are at their harmonic, transverse frequencies. Stability away from Γ wasn't calculated. Intensities are areas, averaged over directions and for a mole of the formula as it's written. A relative one has the largest as 100, and is null where symmetry forbids the line. Only the main shares of the kinetic energy are given.", "The values leave out spin–orbit coupling.", "The remaining notes are on the crystal's structure and ground state.", "Pr is calculated as trivalent, with its 4f electrons held in the core, so their moment and levels are left out. Its PAW file is pslibrary's, regenerated with an added f projector that was set by agreement with VASP.", "Pr's filled 4f level can really lie above the anions' bands, and narrow the gap greatly.", "The gap in r²SCAN is usually too narrow, unless a real 4f level lies inside it.", "The ground state's values with spin–orbit coupling are our DFT code's without it, plus the changes that VASP finds in r²SCAN, since our DFT code can't add it with our PAW files that hold 4f electrons in the core."], "structure": {"cell": {"a": 11.112}, "sites": [["Pr", "12d", 0.25, 0.5, 0], ["Sb", "8c", 0.2476, 0.2476, 0.2476], ["Sb", "12e", 0.2797, 0, 0], ["O", "24g", 0.0971, 0.0971, 0.3897], ["O", "24g", 0.138, 0.138, 0.6671]], "relaxed_in": "r²SCAN", "starting_structure": "a measured one from the Crystallography Open Database"}, "values": {"infrared_active_lines": 17, "strongest_line_cm-1": 425, "its_intensity_km_per_mol": 6299, "total_intensity_km_per_mol": 18142, "highest_polar_longitudinal_frequency_cm-1": 692, "lines": [{"frequency_cm-1": 53, "symmetry": "T1", "relative_intensity": null, "raman_active": false, "kinetic_energy": "Sb 64%, Pr 33%"}, {"frequency_cm-1": 71, "symmetry": "T2", "relative_intensity": 7, "raman_active": true, "kinetic_energy": "Sb 63%, Pr 28%", "motion": "bends Sb₁₀O₂₄ groups"}, {"frequency_cm-1": 83, "symmetry": "T1", "relative_intensity": null, "raman_active": false, "kinetic_energy": "Pr 65%, Sb 19%, O 16%"}, {"frequency_cm-1": 92, "symmetry": "T2", "relative_intensity": 0, "raman_active": true, "kinetic_energy": "Sb 55%, Pr 33%", "motion": "bends Sb₁₀O₂₄ groups"}, {"frequency_cm-1": 99, "symmetry": "A2", "relative_intensity": null, "raman_active": false, "kinetic_energy": "Pr 89%"}, {"frequency_cm-1": 101, "symmetry": "T1", "relative_intensity": null, "raman_active": false, "kinetic_energy": "Pr 49%, Sb 47%"}, {"frequency_cm-1": 107, "symmetry": "T2", "relative_intensity": 6, "raman_active": true, "kinetic_energy": "Sb 67%, O 18%", "motion": "bends Sb₁₀O₂₄ groups"}, {"frequency_cm-1": 110, "symmetry": "E", "relative_intensity": null, "raman_active": true, "kinetic_energy": "Sb 58%, Pr 31%", "motion": "bends Sb₁₀O₂₄ groups"}, {"frequency_cm-1": 121, "symmetry": "E", "relative_intensity": null, "raman_active": true, "kinetic_energy": "Sb 71%, O 27%", "motion": "bends Sb₁₀O₂₄ groups"}, {"frequency_cm-1": 132, "symmetry": "T2", "relative_intensity": 20, "raman_active": true, "kinetic_energy": "O 39%, Sb 34%, Pr 27%"}, {"frequency_cm-1": 134, "symmetry": "T1", "relative_intensity": null, "raman_active": false, "kinetic_energy": "Sb 50%, O 28%, Pr 22%", "motion": "bends Sb₁₀O₂₄ groups"}, {"frequency_cm-1": 136, "symmetry": "A1", "relative_intensity": null, "raman_active": true, "kinetic_energy": "Sb 88%", "motion": "bends Sb₁₀O₂₄ groups"}, {"frequency_cm-1": 139, "symmetry": "T1", "relative_intensity": null, "raman_active": false, "kinetic_energy": "Sb 67%, O 31%", "motion": "bends Sb₁₀O₂₄ groups"}, {"frequency_cm-1": 150, "symmetry": "T2", "relative_intensity": 0, "raman_active": true, "kinetic_energy": "Sb 51%, Pr 33%, O 16%"}, {"frequency_cm-1": 163, "symmetry": "A1", "relative_intensity": null, "raman_active": true, "kinetic_energy": "Sb 90%", "motion": "bends Sb₁₀O₂₄ groups"}, {"frequency_cm-1": 171, "symmetry": "T2", "relative_intensity": 8, "raman_active": true, "kinetic_energy": "Sb 49%, Pr 39%"}, {"frequency_cm-1": 195, "symmetry": "T2", "relative_intensity": 0, "raman_active": true, "kinetic_energy": "Pr 41%, Sb 38%, O 21%"}, {"frequency_cm-1": 208, "symmetry": "T1", "relative_intensity": null, "raman_active": false, "kinetic_energy": "O 82%", "motion": "bends Sb₁₀O₂₄ groups"}, {"frequency_cm-1": 216, "symmetry": "E", "relative_intensity": null, "raman_active": true, "kinetic_energy": "Pr 56%, Sb 35%"}, {"frequency_cm-1": 230, "symmetry": "T1", "relative_intensity": null, "raman_active": false, "kinetic_energy": "O 71%, Sb 19%", "motion": "bends Sb₁₀O₂₄ groups"}, {"frequency_cm-1": 231, "symmetry": "A2", "relative_intensity": null, "raman_active": false, "kinetic_energy": "O 94%", "motion": "bends Sb₁₀O₂₄ groups"}, {"frequency_cm-1": 237, "symmetry": "T1", "relative_intensity": null, "raman_active": false, "kinetic_energy": "O 93%", "motion": "bends Sb₁₀O₂₄ groups"}, {"frequency_cm-1": 240, "symmetry": "T2", "relative_intensity": 22, "raman_active": true, "kinetic_energy": "O 51%, Pr 33%, Sb 16%", "motion": "bends Sb₁₀O₂₄ groups"}, {"frequency_cm-1": 253, "symmetry": "T2", "relative_intensity": 2, "raman_active": true, "kinetic_energy": "O 80%, Sb 17%", "motion": "bends Sb₁₀O₂₄ groups"}, {"frequency_cm-1": 257, "symmetry": "E", "relative_intensity": null, "raman_active": true, "kinetic_energy": "O 77%, Sb 15%", "motion": "bends Sb₁₀O₂₄ groups"}, {"frequency_cm-1": 279, "symmetry": "T2", "relative_intensity": 3, "raman_active": true, "kinetic_energy": "O 78%"}, {"frequency_cm-1": 284, "symmetry": "E", "relative_intensity": null, "raman_active": true, "kinetic_energy": "O 100%", "motion": "bends Sb₁₀O₂₄ groups"}, {"frequency_cm-1": 299, "symmetry": "T1", "relative_intensity": null, "raman_active": false, "kinetic_energy": "O 91%", "motion": "bends Sb₁₀O₂₄ groups"}, {"frequency_cm-1": 303, "symmetry": "T2", "relative_intensity": 25, "raman_active": true, "kinetic_energy": "O 93%", "motion": "bends Sb₁₀O₂₄ groups"}, {"frequency_cm-1": 318, "symmetry": "A1", "relative_intensity": null, "raman_active": true, "kinetic_energy": "O 99%", "motion": "bends Sb₁₀O₂₄ groups"}, {"frequency_cm-1": 321, "symmetry": "E", "relative_intensity": null, "raman_active": true, "kinetic_energy": "O 91%"}, {"frequency_cm-1": 365, "symmetry": "T2", "relative_intensity": 12, "raman_active": true, "kinetic_energy": "O 91%", "motion": "stretches Sb–O"}, {"frequency_cm-1": 365, "symmetry": "A1", "relative_intensity": null, "raman_active": true, "kinetic_energy": "O 93%", "motion": "stretches Sb–O"}, {"frequency_cm-1": 418, "symmetry": "T1", "relative_intensity": null, "raman_active": false, "kinetic_energy": "O 95%", "motion": "stretches Pr–O"}, {"frequency_cm-1": 425, "symmetry": "T2", "relative_intensity": 100, "raman_active": true, "kinetic_energy": "O 93%", "motion": "bends Sb₁₀O₂₄ groups"}, {"frequency_cm-1": 458, "symmetry": "A2", "relative_intensity": null, "raman_active": false, "kinetic_energy": "O 95%", "motion": "bends Sb₁₀O₂₄ groups"}, {"frequency_cm-1": 459, "symmetry": "T1", "relative_intensity": null, "raman_active": false, "kinetic_energy": "O 98%", "motion": "bends Sb₁₀O₂₄ groups"}, {"frequency_cm-1": 501, "symmetry": "E", "relative_intensity": null, "raman_active": true, "kinetic_energy": "O 97%", "motion": "bends Sb₁₀O₂₄ groups"}, {"frequency_cm-1": 531, "symmetry": "T2", "relative_intensity": 29, "raman_active": true, "kinetic_energy": "O 92%", "motion": "stretches Sb–O"}, {"frequency_cm-1": 551, "symmetry": "T1", "relative_intensity": null, "raman_active": false, "kinetic_energy": "O 94%", "motion": "stretches Sb–O antisymmetrically"}, {"frequency_cm-1": 560, "symmetry": "E", "relative_intensity": null, "raman_active": true, "kinetic_energy": "O 95%", "motion": "stretches Sb–O"}, {"frequency_cm-1": 577, "symmetry": "T2", "relative_intensity": 44, "raman_active": true, "kinetic_energy": "O 92%", "motion": "stretches Sb–O antisymmetrically"}, {"frequency_cm-1": 605, "symmetry": "A1", "relative_intensity": null, "raman_active": true, "kinetic_energy": "O 95%", "motion": "stretches Sb–O"}, {"frequency_cm-1": 621, "symmetry": "T2", "relative_intensity": 0, "raman_active": true, "kinetic_energy": "O 93%", "motion": "stretches Sb–O"}, {"frequency_cm-1": 637, "symmetry": "T1", "relative_intensity": null, "raman_active": false, "kinetic_energy": "O 92%", "motion": "stretches Sb–O antisymmetrically"}, {"frequency_cm-1": 665, "symmetry": "E", "relative_intensity": null, "raman_active": true, "kinetic_energy": "O 93%", "motion": "stretches Sb–O"}, {"frequency_cm-1": 677, "symmetry": "T2", "relative_intensity": 9, "raman_active": true, "kinetic_energy": "O 94%", "motion": "stretches Sb–O"}, {"frequency_cm-1": 685, "symmetry": "A1", "relative_intensity": null, "raman_active": true, "kinetic_energy": "O 93%", "motion": "stretches Sb–O symmetrically"}]}, "ground_state": {"method": "r²SCAN", "program": "our DFT code", "energy_above_hull_meV_per_atom": 0, "magnetic_order_without_4f_moments": "none"}, "notes_on_the_results": {"notes": ["The Born charges, as means over directions and each element's atoms, are 4.08 for Pr, 3.51 for Sb and −2.48 for O. A line's dipole needn't follow from the mean Born charges, since their principal values run from 2.22 to 4.66 for Sb and from −4.05 to −1.56 for O. A flat surface's strongest phonon polariton, at which the permittivity is −1, lies at 625 cm⁻¹, and most of its motion is that of lines of higher frequency than the one at 425 cm⁻¹."]}, "run_times": {"this_property": ["Our DFT code, r²SCAN DFPT Γ-point phonons, permittivity and Born charges with their ground state (40 atoms, 3×3×3 k-mesh, 4×4×4 k-mesh for the field's response in a reduced basis): 15 min on 16 vCPUs (AMD EPYC)."]}}